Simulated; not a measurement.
{"series": "surface segregation, as the crystal changes (dopant: P; its sublattice: anion sites; face: (001)-β2(2×4); cover: none)", "what_changes": "the crystal", "about": "These values are gathered from the members' own records, and the series may have further members that aren't given here. A pair of members is compared in the methods that have both. The methods disagree on it if two put it in opposite orders, each by more than any stated margin, and it's otherwise too close to tell if one is within that margin. Signs are counted likewise. A percentage is null where the mean size is within the margin. Agreement between methods doesn't show that they're right.", "quantities": [{"quantity": "the segregation energy from a deep layer to the lowest site in the outermost layer of the atoms that it replaces, with any cover left in place, in eV", "methods_and_checks": ["Plane-wave PAW DFT on slabs in the DFT code, with no zero-point terms. The structures were relaxed with r²SCAN+rVV10, and any other method is a single point on those. This sort of step missed our check against measurements. Against 6 measured segregation enthalpies on Si(001) and Ge(001), r²SCAN+rVV10 was off by 0.29 eV on average (53% of their mean size), and too low in 4. On the same structures the error was 0.30 eV (53%) in HSE06-D3(BJ), 0.26 eV (47%) in rev-vdW-DF2, 0.28 eV (51%) in RPBE. Of 9 differences over 0.3 eV between those cases, r²SCAN+rVV10 had the right sign in 8, and was off by 0.39 eV (72%) on average. The references are all one laboratory's, from growth that may not have reached equilibrium, and no compound was checked. RPBE has no dispersion term, so can put a state that dispersion binds, as it does a large adsorbed molecule, far too high. The methods' agreement is therefore also counted without it. "], "members": [{"member": "GaAs", "r²SCAN+rVV10": 0.29, "HSE06-D3(BJ)": 0.26, "rev-vdW-DF2": 0.32, "RPBE": 0.33, "ωB97M-V": 0.26}, {"member": "InAs", "r²SCAN+rVV10": 0.19, "HSE06-D3(BJ)": 0.18, "rev-vdW-DF2": 0.21, "RPBE": 0.22}], "agreement": {"margin": 0.03, "all methods but RPBE": {"on_each_member's_sign": {"agree": 2, "disagree": 0}, "on_each_pair's_order": {"agree": 1, "disagree": 0}}, "all methods": {"on_each_member's_sign": {"agree": 2, "disagree": 0}, "on_each_pair's_order": {"agree": 1, "disagree": 0}}, "HSE06-D3(BJ) against r²SCAN+rVV10": {"on_each_member's_sign": {"agree": 2, "disagree": 0}, "on_each_pair's_order": {"agree": 1, "disagree": 0}, "mean_difference": -0.02, "mean_absolute_difference_as_percent_of_the_mean_size": 8.3, "mean_absolute_difference_in_changes_between_members_as_percent_of_their_mean_size": 20.0}, "rev-vdW-DF2 against r²SCAN+rVV10": {"on_each_member's_sign": {"agree": 2, "disagree": 0}, "on_each_pair's_order": {"agree": 1, "disagree": 0}, "mean_difference": 0.025, "mean_absolute_difference_as_percent_of_the_mean_size": 10.4, "mean_absolute_difference_in_changes_between_members_as_percent_of_their_mean_size": 10.0}, "RPBE against r²SCAN+rVV10": {"on_each_member's_sign": {"agree": 2, "disagree": 0}, "on_each_pair's_order": {"agree": 1, "disagree": 0}, "mean_difference": 0.035, "mean_absolute_difference_as_percent_of_the_mean_size": 14.6, "mean_absolute_difference_in_changes_between_members_as_percent_of_their_mean_size": 10.0}}}, {"quantity": "the segregation energy from a deep layer to the lowest site in the second outermost layer of the atoms that it replaces, with any cover left in place, in eV", "methods_and_checks": ["Plane-wave PAW DFT on slabs in the DFT code, with no zero-point terms. The structures were relaxed with r²SCAN+rVV10, and any other method is a single point on those. This sort of step missed our check against measurements. Against 6 measured segregation enthalpies on Si(001) and Ge(001), r²SCAN+rVV10 was off by 0.29 eV on average (53% of their mean size), and too low in 4. On the same structures the error was 0.30 eV (53%) in HSE06-D3(BJ), 0.26 eV (47%) in rev-vdW-DF2, 0.28 eV (51%) in RPBE. Of 9 differences over 0.3 eV between those cases, r²SCAN+rVV10 had the right sign in 8, and was off by 0.39 eV (72%) on average. The references are all one laboratory's, from growth that may not have reached equilibrium, and no compound was checked. RPBE has no dispersion term, so can put a state that dispersion binds, as it does a large adsorbed molecule, far too high. The methods' agreement is therefore also counted without it. "], "members": [{"member": "GaAs", "r²SCAN+rVV10": -0.07, "HSE06-D3(BJ)": -0.08, "rev-vdW-DF2": -0.06, "RPBE": -0.06, "ωB97M-V": -0.07}, {"member": "InAs", "r²SCAN+rVV10": -0.07, "HSE06-D3(BJ)": -0.08, "rev-vdW-DF2": -0.07, "RPBE": -0.06}], "agreement": {"margin": 0.03, "all methods but RPBE": {"on_each_member's_sign": {"agree": 2, "disagree": 0}, "on_each_pair's_order": {"agree": 0, "disagree": 0, "too_close_to_tell": 1}}, "all methods": {"on_each_member's_sign": {"agree": 2, "disagree": 0}, "on_each_pair's_order": {"agree": 0, "disagree": 0, "too_close_to_tell": 1}}, "HSE06-D3(BJ) against r²SCAN+rVV10": {"on_each_member's_sign": {"agree": 2, "disagree": 0}, "on_each_pair's_order": {"agree": 0, "disagree": 0, "too_close_to_tell": 1}, "mean_difference": -0.01, "mean_absolute_difference_as_percent_of_the_mean_size": 14.3, "mean_absolute_difference_in_changes_between_members_as_percent_of_their_mean_size": null}, "rev-vdW-DF2 against r²SCAN+rVV10": {"on_each_member's_sign": {"agree": 2, "disagree": 0}, "on_each_pair's_order": {"agree": 0, "disagree": 0, "too_close_to_tell": 1}, "mean_difference": 0.005, "mean_absolute_difference_as_percent_of_the_mean_size": 7.1, "mean_absolute_difference_in_changes_between_members_as_percent_of_their_mean_size": null}, "RPBE against r²SCAN+rVV10": {"on_each_member's_sign": {"agree": 2, "disagree": 0}, "on_each_pair's_order": {"agree": 0, "disagree": 0, "too_close_to_tell": 1}, "mean_difference": 0.01, "mean_absolute_difference_as_percent_of_the_mean_size": 14.3, "mean_absolute_difference_in_changes_between_members_as_percent_of_their_mean_size": null}}}]}